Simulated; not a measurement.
{"formula": "HgCd3Te4", "space_group": "P-43m", "property": "surface energy and band edges", "of": {"face": "(2 1 0)", "terminations": ["Hg (out of HgCd), with half a plane of Te at 0.73 Å, half a plane of Cd at 1.46 Å and 2 Te at 2.19 Å beneath it as cut", "half a plane of Cd, with half a plane of Te at 0.73 Å, Cd (out of HgCd) at 1.46 Å and 2 Te at 2.18 Å beneath it as cut"]}, "method": {"name": "r²SCAN+rVV10 on a slab, with HSE06 for the band edges that are marked so", "program": "dft", "known_error": "In our tests on ten faces, ionisation energies were on average 0.4 eV off in HSE06 and 0.8 in r²SCAN, and up to 1.1 and 1.7 too low (MgO), and seven faces' affinities 0.3 and 0.4 eV off on average, and up to 0.9 and 1.2; the surface energy is untested."}, "notes": ["The cut isn't flat, but goes round some atoms.", "The cut breaks 5.3 Cd–Te (2.82 Å) and 3.2 Hg–Te (2.83 Å) bonds per nm², for the two new faces together.", "The slab's two sides differ, so its energy and stress are their means, and any pair of numbers is in the order of the terminations.", "The slab is bare and stoichiometric. A learned potential (PET-OMat) chose its cut and starting positions, from which r²SCAN+rVV10 relaxed it, with its middle held. A reconstruction may have been missed.", "The remaining notes are on the crystal's structure and ground state.", "The ground state's two gaps alone don't show whether spin–orbit coupling has inverted the bands.", "Without spin–orbit coupling, a narrow gap in r²SCAN+rVV10 of a compound of Sb, Te, Hg or Tl can be too wide as well as too narrow.", "With spin–orbit coupling a gap in r²SCAN+rVV10 is usually too narrow, unless the bands are inverted, so it needn't be nearer the real one than the gap without."], "caution": "Some of these results are doubtful; see the notes after them.", "values": {"mean_surface_energy_J_per_m2": 0.36, "ionisation_energy_eV": [5.17, 5.16], "electron_affinity_eV": [4.46, 4.45], "ionisation_energy_hse06_eV": [5.37, 5.37], "electron_affinity_hse06_eV": [4.25, 4.25], "mean_tensile_surface_stress_averaged_over_directions_N_per_m": 0.2, "outer_atoms_move_out_from_slab_middle_A": [{"Hg": -1.33}, {"Cd": -1.46}]}, "structure": {"cell": {"a": 6.519}, "sites": [["Hg", "1a", 0, 0, 0], ["Cd", "3c", 0, 0.5, 0.5], ["Te", "4e", 0.2506, 0.2506, 0.2506]], "relaxed_in": "r²SCAN+rVV10", "starting_structure": "an ordered model of a disordered alloy, made by putting other elements into a structure from the Materials Project or the Crystallography Open Database and relaxing it with the learned potential PET-OMat", "slab": {"atoms": 48, "thickness_A": 17.5, "surface_cell": {"a": 6.52, "b": 14.58, "gamma": 90.0}}}, "ground_state": {"method": "r²SCAN+rVV10", "program": "dft", "energy_above_hull_meV_per_atom": 4, "magnetic_order": "none"}, "notes_on_the_results": {"notes": ["Relaxing moves Cd atoms by up to 1.6 Å, so the values are of a face that has rearranged, and may no longer end as it was cut.", "The values leave out spin–orbit coupling, which takes the crystal's gap from 0.71 to 0.45 eV, and can move both band edges. If it inverts the bands, the real face may have states that cross the gap."]}, "run_times": {"this_property": ["The learned potential PET-OMat, first guess at the structure, which DFT may not use (8 atoms): 8 s on 4 vCPUs (Intel Xeon).", "The learned potential PET-OMat, screening and relaxations of candidate slabs, 3 runs (at most 128 atoms): from 33 s (1 face) to 2.5 min (9 faces) on 16 vCPUs (Intel Xeon), summing to 3.9 min.", "r²SCAN+rVV10 single point, 11 runs (cell with vacuum): from 20 s (24 atoms, 25 k-points) to 4.3 min (48 atoms, 36 k-points) on 16 vCPUs (AMD EPYC), summing to 12 min.", "r²SCAN+rVV10 single point, 7 runs: from 12 s (8 atoms, 150 k-points) to 89 s (8 atoms, 828 k-points) on 4 vCPUs (AMD EPYC), summing to 3.7 min.", "r²SCAN+rVV10 relaxation in a fixed cell, 6 runs (cell with vacuum): from 15 s (16 atoms, 16 k-points, 5 steps) to 2.2 min (48 atoms, 8 k-points, 6 steps) on 16 vCPUs (AMD EPYC), summing to 6.6 min.", "r²SCAN+rVV10 single point with band energies, 3 runs (cell with vacuum): from 32 s (24 atoms, 25 k-points, bands at 13 k-points) to 2.9 min (48 atoms, 10 k-points, bands at 17 k-points) on 16 vCPUs (AMD EPYC), summing to 5.2 min.", "r²SCAN+rVV10 single point with band energies, 2 runs (8 atoms, bands at 1 k-point): 7 s (54 k-points) and 9 s (5×5×5 k-mesh) on 4 vCPUs (AMD EPYC).", "HSE06 single point (8 atoms, 54 k-points): 13 s on 16 vCPUs (AMD EPYC).", "HSE06 single point, 3 runs (cell with vacuum): from 5.1 min (16 atoms, 9 k-points) to 49 min (32 atoms, 6 k-points) on 16 vCPUs (AMD EPYC), summing to 64 min.", "Together these used 25 vCPU-hours.", "These runs were for 4 cuts of its faces together."]}}